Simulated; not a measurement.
{"formula": "FeAsP", "space_group": "Pmn2_1", "property": "Bader charges", "method": {"name": "r²SCAN, with Bader's analysis of the density", "program": "our DFT code", "known_error": "In our tests on over 100 crystals, our DFT code's and VASP's mean charges of an element differed by 0.01 e in the median, and by about 0.3 e at most, in perchlorates, where our DFT code's match a calculation with all the electrons."}, "notes": ["A Bader charge is not an oxidation state: in a salt it's usually smaller, and in an alloy it also counts how the atoms share the space.", "Our own script averages the atoms' charges, and gives any maximum of the density on a bond between two like atoms of a non-metal or metalloid to those atoms.", "The remaining notes are on the crystal's structure and ground state.", "r²SCAN puts the magnetic metals Cr, Fe and Co too low in energy beside many of their compounds, so one that has been made can seem unstable, most of all where that element is among its competing phases."], "caution": "The crystal's structure or ground state is in some doubt; see the notes after the results.", "structure": {"cell": {"a": 2.796, "b": 5.808, "c": 5.088}, "sites": [["Fe", "2a", 0, 0.2355, 0], ["As", "2a", 0, 0.6192, 0.1627], ["P", "2a", 0, 0.8879, 0.8124]], "relaxed_in": "r²SCAN", "starting_structure": "a calculated one from the Open Quantum Materials Database"}, "values": {"mean_charges_e": {"Fe": 0.33, "As": -0.1, "P": -0.23}, "mean_basin_volumes_Å3": {"Fe": 10.1, "As": 16.3, "P": 15.0}}, "ground_state": {"method": "r²SCAN", "program": "our DFT code", "energy_above_hull_meV_per_atom": 31, "magnetic_order": "none"}, "notes_on_the_results": {"notes": ["The remaining notes are on the crystal's structure and ground state.", "In r²SCAN, a gap as narrow as this crystal's is often half the real one, or less."]}, "run_times": {"this_property": ["Our DFT code, r²SCAN single point with Bader charges (6 atoms, 480 k-points): 22 s on 4 vCPUs (AMD EPYC)."]}}